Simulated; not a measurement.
{"formula": "C7H11N3O5", "space_group": "P2_1", "property": "orbital make-up of the electronic states", "method": {"name": "r²SCAN+rVV10, with Löwdin's projections of the states", "program": "our DFT code", "known_error": "In our tests on 61 crystals, our DFT code and VASP agreed within 0.05 eV on a centre and 1 point on a share nine times in ten, but another choice of orbitals often changes a share by 10 to 60% of itself, and typically moves a centre by 0.1 eV, or by 0.3 for an early metal's d and 0.7 for a metal's p."}, "notes": ["Our DFT code projects the states on free atoms' orbitals, made orthogonal by Löwdin's method, and our own script averages over energy, so counts and shares are approximate.", "A shell's centre is the mean energy of the middle 80% of its filled states, over all its element's atoms, and its marks are the means around their 10% and 90% points. Its count includes its share of the bonds, so a formally empty shell has one too.", "Energies are from the valence-band top, and states are counted down to −12 eV. A shell may have gaps between its marks, so its centre is a mean and needn't be a level. Weight in a distant band can pull a mark far out, and the centre too.", "The shares of the highest filled and the lowest empty state are means over any states that are degenerate with them. Those within 0.3 eV can differ, since a flatter band nearby can outweigh that state.", "The rest of the states lies in shells that aren't named, such as most elements' outer s, or in no orbital, as between the atoms.", "The remaining notes are on the crystal's structure and ground state.", "In a crystal of molecules, the gap in r²SCAN+rVV10 was typically 35 to 45% narrower than by G₀W₀ in our tests."], "caution": "Some of these results are doubtful; see the notes after them.", "structure": {"cell": {"a": 8.346, "b": 5.126, "c": 10.142, "beta": 96.47}, "sites": [["C", "2a", 0.0007, 0, 0.1679], ["C", "2a", 0.0806, 0.87, 0.2922], ["C", "2a", 0.1563, 0.6219, 0.8003], ["C", "2a", 0.1699, 0.2766, 0.6317], ["C", "2a", 0.2647, 0.4151, 0.7478], ["C", "2a", 0.3337, 0.66, 0.3774], ["C", "2a", 0.3595, 0.4051, 0.1982], ["H", "2a", 0.024, 0.3537, 0.9103], ["H", "2a", 0.0793, 0.1499, 0.134], ["H", "2a", 0.1081, 1.0134, 0.3722], ["H", "2a", 0.1291, 0.7674, 0.7218], ["H", "2a", 0.1461, 0.4158, 0.5496], ["H", "2a", 0.2377, 0.1116, 0.5986], ["H", "2a", 0.2287, 0.6601, 0.0707], ["H", "2a", 0.2716, 0.9191, 0.8907], ["H", "2a", 0.3689, 0.5104, 0.712], ["H", "2a", 0.3649, 0.3126, 0.9282], ["H", "2a", 0.4985, 0.3479, 0.3893], ["O", "2a", 0.0203, 0.1712, 0.6641], ["O", "2a", 0.2324, 0.747, 0.9153], ["O", "2a", 0.3197, 0.2277, 0.8464], ["O", "2a", 0.3471, 0.7499, 0.4904], ["O", "2a", 0.4105, 0.2443, 0.1246], ["N", "2a", 0.2326, 0.754, 0.2716], ["N", "2a", 0.2367, 0.5787, 0.1653], ["N", "2a", 0.411, 0.4492, 0.3313]], "relaxed_in": "r²SCAN+rVV10", "starting_structure": "a measured one from the Crystallography Open Database"}, "values": {"filled_shells": {"C 2p": {"electrons_per_atom": 2.4, "centre_eV": -5.69, "lower_mark_eV": -9.8, "upper_mark_eV": -2.2}, "H 1s": {"electrons_per_atom": 0.6, "centre_eV": -5.93, "lower_mark_eV": -10.5, "upper_mark_eV": -1.9}, "O 2p": {"electrons_per_atom": 4.7, "centre_eV": -3.57, "lower_mark_eV": -8.0, "upper_mark_eV": -0.7}, "N 2p": {"electrons_per_atom": 3.6, "centre_eV": -5.91, "lower_mark_eV": -11.1, "upper_mark_eV": -0.7}}, "shares_within_0.3_eV_of_the_valence_band_top_percent": {"N 2p": 56, "O 2p": 33, "C 2p": 5, "H 1s": 1, "the rest": 4}, "shares_within_0.3_eV_of_the_conduction_band_bottom_percent": {"C 2p": 51, "O 2p": 22, "N 2p": 16, "H 1s": 2, "the rest": 9}, "shares_of_the_highest_filled_state_percent": {"N 2p": 54, "O 2p": 35, "C 2p": 6, "H 1s": 1, "the rest": 4}, "shares_of_the_lowest_empty_state_percent": {"C 2p": 51, "O 2p": 22, "N 2p": 15, "H 1s": 2, "the rest": 9}}, "ground_state": {"method": "r²SCAN+rVV10", "program": "our DFT code", "energy_above_hull_meV_per_atom": 220, "magnetic_order": "none"}, "notes_on_the_results": {"notes": ["What a shell has below the lowest energy that is counted, as in the 2s bands of N, O and F, is left out, so its count can be short. That limit may run through a band here, so the marks and centres of H 1s and N 2p may depend on it.", "The remaining notes are on the crystal's structure and ground state.", "Its volume ends 5% smaller than in the measured structure from which it began. The calculation leaves out thermal and zero-point expansion."]}, "run_times": {"this_property": ["Our DFT code, r²SCAN+rVV10 single point with density of states (52 atoms, 45 k-points, 462-point k-mesh for the density of states): 3.3 min on 16 vCPUs (Intel Xeon)."]}}